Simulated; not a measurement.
{"title": "On α-AlF₃(01-12) with one added AlF₃ unit, one Al atom takes 1 acac in exchange for the surface's halide", "sort": "ligand exchange", "process": "A model of a step in thermal atomic layer etching. Materials and reagents are varied systematically, so this pair needn't be a known or workable etch.", "surface": "α-AlF₃(01-12) with one added AlF₃ unit. The reacting atom is the added Al. It starts with 5 F as neighbours, of which 1 F is terminal.", "notation": "Each energy is that of its equation's right side less the left, so it's negative where energy is released. What isn't in square brackets is a gas. acac is acetylacetonate.", "series": [{"series": "On fluorides and fluorinated surfaces, a metal atom takes 1 acac in exchange for the surface's halide", "what_changes": "the surface", "here": "α-AlF₃(01-12) with one added AlF₃ unit"}, {"series": "On surfaces of AlF₃, a metal atom takes 1 acac in exchange for the surface's halide", "what_changes": "the face or the site", "here": "α-AlF₃(01-12) with one added AlF₃ unit"}, {"series": "On α-AlF₃(01-12) with one added AlF₃ unit, one Al atom takes 1 of an anionic ligand in exchange for the surface's halide", "what_changes": "the ligand", "here": "acac"}, {"series": "On α-AlF₃(01-12) with one added AlF₃ unit, one Al atom takes one acac after another", "what_changes": "their number", "here": 1}], "method": {"slab": "The slab was cut from the crystal, at r²SCAN+rVV10's lattice, as a stoichiometric and nonpolar one whose ending the learned potential PET-MAD chose. Both its sides were relaxed in r²SCAN+rVV10 before its lowest atoms were held. One formula unit was then put on top, in the lowest place that the potential found, as a model of a rough surface. For this record DFT relaxed all but the 56 held atoms of the slab's 196 (Al₄₉F₁₄₇), in a periodic cell of 13.87 by 13.87 Å at 88° (1.92 nm²) that is 32.5 Å high.", "dft": "Plane-wave PAW DFT in our DFT code, with a cutoff of 570 eV (around which the plane waves fade out), the Γ point alone, Gaussian smearing of 0.02 eV and a dipole correction. Each gas is one molecule in a box, at the same cutoff. Structures were converged on r²SCAN+rVV10's own forces, to 0.03 eV/Å unless a doubt says otherwise, by our optimiser, in which a learned potential only chooses the next point. Each energy is then a single point with a search for lower electronic states, magnetic ones included. The values in HSE06-D3(BJ), rev-vdW-DF2, RPBE and ωB97M-V are such single points on r²SCAN+rVV10's structures, and not those methods' own minima or saddles. RPBE has no dispersion term, so can put a state that dispersion binds, as it does a large adsorbed molecule, far too high.", "search": "Each changed surface was searched with the potential PET-MAD-S 1.6, learned from r²SCAN without spin, with D3(BJ) added, in 336 to 480 relaxations from random starts, short hot dynamics, ligands placed anew and hops of anions. Only forms in which every ligand is whole and bonded to the reacting atom, and no other metal atom has moved by over 1.6 Å, were counted. Those counts include a deeper search, from new starts and with more moves of anions, for the surface without its Al atom and 3 F. The vacancy was also searched without the limit on moves, which gained 0.1 eV at most. Molecules' shapes and spins were searched with the learned potential OrbMol-v2. DFT relaxed the lowest one or few of each, and its own lowest is given. A lower form may exist.", "crystal": "The bulk crystal is AlF₃ in the space group R-3c, relaxed in r²SCAN+rVV10, with a 5×5×5 mesh of k-points."}, "known_errors": ["This sort missed our check against the temperatures at which chlorosilanes and TiCl₄ begin to etch fluoride powders, which tests only an order. Over 17 cases, the energy of an atom's whole removal from one flat face in r²SCAN+rVV10 put 28 of 38 like pairs (74%) in the measured order, where the mark was 75% and chance gives 50%. Those cases rest on seven slabs, and no other ligand or sort of surface was tested.", "A search with twice the effort and another seed led DFT to a form of one of the changed surfaces over 0.1 eV lower in 11 of 46 repeated cases (by up to 1.33 eV). Those repeats were made without any deeper search. On halides, slabs with 1.5 to 2.1 times the atoms changed 12 cases' energies by 0.076 eV on average (2.1% of their mean size), and by at most 0.22. VASP, on the same structures and where it found the same total moments, changed 26 cases' energies by 0.035 eV on average (1.3% of their mean size), and by at most 0.18. A finer k-mesh changed 24 cases' energies by 0.007 eV on average (0.2% of their mean size), and by at most 0.08.", "With two or more ligands on the atom, one search alone can miss a far lower form. ", "Molecules and crystals passed our check of the changes between like cases, against measured or tabulated enthalpies, which include the vibrations that these energies lack. r²SCAN+rVV10's mean errors, with their shares of the enthalpies' mean size, were 0.17 eV (5%) for 19 sublimations of halides, 0.10 eV (9%) for 13 gaseous dimers and adducts, 0.31 eV (33%) for 9 gas reactions that each exchange two to four F for Cl (half of it from InF₃ alone) and 0.33 eV (35%) for 4 reactions that form gaseous acetylacetonates. In the first two groups its values mostly lie above the enthalpies. On r²SCAN+rVV10's structures the four shares were 4, 8, 50 and 52% in HSE06-D3(BJ); 11, 10, 39 and 46% in rev-vdW-DF2; 43, 42, 41 and 53% in RPBE; 4, 5, 35 and 24% in ωB97M-V.", "Energies are electronic ones, extrapolated to no smearing, with no zero-point, thermal or entropy terms and no spin–orbit coupling. They hold for this slab and coverage, and the slab's size wasn't varied for this case.", "These are differences between minima. No barrier was calculated, nor any decomposition of the ligands, and each gas is the one written molecule, though some would condense or form larger ones."], "values": [{"quantity": "energy to take up the last ligand from its acid", "definition": "[the starting surface] + Hacac → [the surface with 1 acac on its Al atom and 1 F fewer] + HF", "eV": {"r²SCAN+rVV10": -0.8, "HSE06-D3(BJ)": -0.67, "rev-vdW-DF2": -0.63, "ωB97M-V": -0.93}}, {"quantity": "energy for the atom to leave with its ligands", "definition": "[the surface with 1 acac on its Al atom and 1 F fewer] → [the surface without its Al atom and 3 F] + AlF₂(acac)", "eV": {"r²SCAN+rVV10": 3.11, "HSE06-D3(BJ)": 2.67, "rev-vdW-DF2": 2.44, "RPBE": 0.41, "ωB97M-V": 3.03}, "agreement": "The 4 methods with dispersion agree on the sign, and span 0.67 eV, or 22% of r²SCAN+rVV10's value. RPBE, without dispersion, has the same sign as r²SCAN+rVV10."}, {"quantity": "energy for the atom to leave as its plain halide", "definition": "[the starting surface] → [the surface without its Al atom and 3 F] + AlF₃", "eV": {"r²SCAN+rVV10": 3.51, "HSE06-D3(BJ)": 3.19, "rev-vdW-DF2": 2.85, "RPBE": 1.82, "ωB97M-V": 3.32}, "agreement": "The 4 methods with dispersion agree on the sign, and span 0.66 eV, or 19% of r²SCAN+rVV10's value. RPBE, without dispersion, has the same sign as r²SCAN+rVV10."}, {"quantity": "energy of the whole removal from this site", "definition": "[the starting surface] + Hacac → [the surface without its Al atom and 3 F] + AlF₂(acac) + HF", "eV": {"r²SCAN+rVV10": 2.32, "HSE06-D3(BJ)": 2.0, "rev-vdW-DF2": 1.81, "RPBE": 0.93, "ωB97M-V": 2.1}, "agreement": "The 4 methods with dispersion agree on the sign, and span 0.51 eV, or 22% of r²SCAN+rVV10's value. RPBE, without dispersion, has the same sign as r²SCAN+rVV10."}, {"quantity": "energy of the whole removal from the bulk crystal", "definition": "[one Al atom's share of the bulk crystal] + Hacac → AlF₂(acac) + HF", "eV": {"r²SCAN+rVV10": 2.24, "HSE06-D3(BJ)": 1.94, "rev-vdW-DF2": 1.79, "RPBE": 0.92, "ωB97M-V": 2.04}, "agreement": "The 4 methods with dispersion agree on the sign, and span 0.45 eV, or 20% of r²SCAN+rVV10's value. RPBE, without dispersion, has the same sign as r²SCAN+rVV10."}, {"quantity": "energy to take up the last ligand from another reagent", "definition": "[the starting surface] + Sn(acac)₂ → [the surface with 1 acac on its Al atom and 1 F fewer] + SnF(acac)", "eV": {"r²SCAN+rVV10": -1.03, "HSE06-D3(BJ)": -0.9, "rev-vdW-DF2": -0.89, "RPBE": -0.05, "ωB97M-V": -1.08}, "agreement": "The 4 methods with dispersion agree on the sign, and span 0.19 eV, or 18% of r²SCAN+rVV10's value. RPBE, without dispersion, has the same sign as r²SCAN+rVV10."}, {"quantity": "energy of the whole removal from this site by that reagent", "definition": "[the starting surface] + Sn(acac)₂ → [the surface without its Al atom and 3 F] + AlF₂(acac) + SnF(acac)", "eV": {"r²SCAN+rVV10": 2.09, "HSE06-D3(BJ)": 1.77, "rev-vdW-DF2": 1.55, "RPBE": 0.36, "ωB97M-V": 1.96}, "agreement": "The 4 methods with dispersion agree on the sign, and span 0.54 eV, or 26% of r²SCAN+rVV10's value. RPBE, without dispersion, has the same sign as r²SCAN+rVV10."}], "notes": ["In the search for the surface with 1 acac on its Al atom and 1 F fewer, the learned potential met a form 0.34 eV below its own lowest, in which a ligand was no longer bonded to the reacting atom, and which DFT didn't calculate. That form was passed over, so the state may be metastable."], "states": {"about": "All of these are r²SCAN+rVV10's, unless a key names another method. An atom's number is its place in the cell, and a bonded neighbour is any atom within about 1.3 times the sum of the covalent radii. A slab's gap and edges are those of the whole thin slab at its k-points, surface states and underside included, so they aren't the material's own. Where a molecule has no bound empty level, its LUMO is a state of its box. The dipole is the whole cell's, and is positive where its positive end is on top. Numbers differ from state to state. Positions are those of the reacting atom, its ligands and their bonded neighbours, or of the atoms around a vacancy, with the vacuum along +z.", "each": [{"state": "the starting surface", "formula": "Al₄₉F₁₄₇", "bonded_neighbours_Å": {"Al193": "F195 1.63, F181 1.83, F196 1.84, F194 1.84, F183 1.85"}, "bonds_that_tie_it_to_the_surface_Å": {"Al193": [1.83, 1.84, 1.84, 1.85]}, "bader_charges_e": {"Al193": 2.64}, "gap_eV": {"r²SCAN+rVV10": 6.67, "HSE06-D3(BJ)": 8.11}, "band_edges_from_the_vacuum_eV": {"r²SCAN+rVV10": {"highest_filled": -9.94, "lowest_empty": -3.27}, "HSE06-D3(BJ)": {"highest_filled": -11.13, "lowest_empty": -3.02}}, "dipole_e_Å": 0.18, "positions_Å": "F181 3.50 0.83 16.38; F183 1.04 3.36 16.57; Al193 2.30 2.06 16.99; F194 1.07 0.82 16.41; F195 2.34 2.02 18.61; F196 3.59 3.25 16.41"}, {"state": "the surface with 1 acac on its Al atom and 1 F fewer", "formula": "Al₄₉C₅H₇O₂F₁₄₆", "other_starts_relaxed_by_dft_lie_higher_by_eV": [0.0, 0.06, 0.08], "bonded_neighbours_Å": {"Al192": "F194 1.65, F181 1.84, F193 1.84, F195 1.87, F174 2.18, O202 2.02"}, "bonds_that_tie_it_to_the_surface_Å": {"Al192": [1.84, 1.84, 1.87, 2.18]}, "ligands'_bonds_to_metal_atoms_Å": ["acac: O196–Al16 1.85, O202–Al45 1.90, O202–Al192 2.02"], "rise_from_its_starting_place_Å": -0.2, "bader_charges_e": {"Al192": 2.63, "O196": -1.34, "O202": -1.43, "sum over the ligands": -0.8}, "gap_eV": {"r²SCAN+rVV10": 3.83, "HSE06-D3(BJ)": 4.71}, "band_edges_from_the_vacuum_eV": {"r²SCAN+rVV10": {"highest_filled": -7.94, "lowest_empty": -4.11}, "HSE06-D3(BJ)": {"highest_filled": -8.48, "lowest_empty": -3.77}}, "dipole_e_Å": 1.21, "positions_Å": "Al16 -2.87 3.86 14.71; Al45 0.48 3.87 14.74; F174 2.22 3.19 14.80; F181 3.46 0.97 16.31; Al192 2.27 2.29 16.79; F193 1.04 1.00 16.32; F194 2.27 2.21 18.43; F195 3.74 3.40 16.46; O196 -2.07 3.62 16.36; C197 -2.05 4.32 17.41; C198 -3.32 4.76 18.04; C199 -0.82 4.75 18.00; C200 0.47 4.50 17.62; C201 1.61 5.14 18.30; O202 0.81 3.67 16.60; H203 -3.45 5.83 17.81; H204 -3.26 4.67 19.12; H205 -4.17 4.21 17.65; H206 -0.92 5.42 18.84; H207 1.28 5.87 19.04; H208 2.26 5.64 17.57; H209 2.23 4.38 18.80"}, {"state": "Hacac", "formula": "C₅H₈O₂", "bonded_neighbours_Å": {"H1": "O8 1.03"}, "bader_charges_e": {"H1": 0.65, "O8": -1.2}}, {"state": "HF", "formula": "HF", "bonded_neighbours_Å": {"H1": "F2 0.92"}, "bader_charges_e": {"H1": 0.72, "F2": -0.72}}, {"state": "the surface without its Al atom and 3 F", "formula": "Al₄₈F₁₄₄", "bonded_neighbours_Å": {"F180": "Al35 1.66", "F192": "Al45 1.66", "Al45": "F192 1.66, F173 1.84, F169 1.84, F182 1.85, F174 1.86, F168 1.90", "Al34": "F150 1.73, F173 1.76, F149 1.76, F148 1.76, F152 1.76", "Al47": "F146 1.73, F65 1.75, F169 1.76, F145 1.76, F175 1.76", "F182": "Al16 1.76, Al45 1.85", "Al16": "F101 1.73, F102 1.75, F100 1.76, F182 1.76, F103 1.76"}, "gap_eV": {"r²SCAN+rVV10": 6.76, "HSE06-D3(BJ)": 8.2}, "dipole_e_Å": 0.0, "positions_Å": "Al16 -2.95 3.88 14.53; Al34 3.98 3.88 14.53; Al45 0.55 3.86 14.92; Al47 0.38 0.41 14.53; F180 3.59 0.81 16.50; F182 -1.21 4.09 14.41; F192 0.24 4.27 16.49"}, {"state": "AlF₂(acac)", "formula": "AlC₅H₇O₂F₂", "bonded_neighbours_Å": {"Al1": "F2 1.65, F3 1.65, O10 1.80, O4 1.80"}, "bader_charges_e": {"Al1": 2.6, "F2": -0.88, "F3": -0.88, "O4": -1.35, "O10": -1.35}, "homo_lumo_gap_eV": {"r²SCAN+rVV10": 3.88, "HSE06-D3(BJ)": 4.72}, "positions_Å": "Al1 7.60 10.07 7.10; F2 6.19 9.71 6.33; F3 8.78 10.78 6.19; O4 7.27 11.06 8.56; C5 7.49 10.70 9.78; C6 7.14 11.71 10.81; C7 8.03 9.46 10.13; C8 8.38 8.48 9.20; C9 8.95 7.18 9.64; O10 8.25 8.62 7.93; H11 7.33 11.36 11.82; H12 6.08 11.97 10.71; H13 7.70 12.63 10.63; H14 8.18 9.25 11.18; H15 9.04 7.11 10.72; H16 9.93 7.04 9.18; H17 8.31 6.37 9.27"}, {"state": "AlF₃", "formula": "AlF₃", "bonded_neighbours_Å": {"Al1": "F4 1.63, F3 1.63, F2 1.63"}, "bader_charges_e": {"Al1": 2.6, "F4": -0.87}}, {"state": "Sn(acac)₂", "formula": "SnC₁₀H₁₄O₄", "bonded_neighbours_Å": {"Sn1": "O8 2.15, O22 2.15, O2 2.26, O16 2.26"}, "bader_charges_e": {"Sn1": 1.45, "O22": -1.25}}, {"state": "SnF(acac)", "formula": "SnC₅H₇O₂F", "bonded_neighbours_Å": {"Sn1": "F2 1.96, O9 2.13, O3 2.13"}, "bader_charges_e": {"Sn1": 1.44, "F2": -0.76, "O9": -1.25}}]}, "run_times": ["r²SCAN+rVV10 relaxation in our DFT code, with the learned potential PET-MAD choosing the steps, 7 runs (192 to 209 atoms): 88 to 229 s each on 16 vCPUs (AMD EPYC).", "r²SCAN+rVV10 single point in our DFT code, with a search for lower electronic states, 7 runs (192 to 209 atoms): 101 to 175 s each on 16 vCPUs (AMD EPYC).", "search for low forms with the learned potential PET-MAD and D3(BJ), 5 runs (192 to 209 atoms): 4,066 to 8,589 s each on 16 vCPUs (AMD EPYC).", "search for low forms with the learned potential PET-MAD and D3(BJ) (196 atoms): 4,768 s on 32 vCPUs (AMD EPYC).", "rev-vdW-DF2 single point in our DFT code, with a search for lower electronic states, 4 runs (192 to 209 atoms): 75 to 106 s each on 16 vCPUs (AMD EPYC).", "RPBE single point in our DFT code, with a search for lower electronic states, 4 runs (192 to 209 atoms): 63 to 93 s each on 16 vCPUs (AMD EPYC, Intel Xeon).", "HSE06-D3(BJ) single point in our DFT code, with a search for lower electronic states, 2 runs (196 to 209 atoms): 17 to 24 s each on one H200.", "ωB97M-V single point in our DFT code, with a search for lower electronic states (196 atoms): 52 s on one H200.", "ωB97M-V single point in our DFT code, with a search for lower electronic states (209 atoms): 62 s on one H100.", "search for a molecule's low forms with the learned potential OrbMol-v2, 6 runs (2 to 29 atoms): 16 to 932 s each on 8 vCPUs (AMD EPYC).", "r²SCAN+rVV10 relaxation of a molecule in our DFT code, with the learned potential OrbMol-v2 choosing the steps, 6 runs (2 to 29 atoms): 12 to 823 s each on 16 vCPUs (AMD EPYC).", "r²SCAN+rVV10 single point of a molecule in our DFT code, with a search for lower electronic states, 4 runs (2 to 16 atoms): 29 to 53 s each on 8 vCPUs (AMD EPYC).", "rev-vdW-DF2 single point of a molecule in our DFT code, with a search for lower electronic states, 4 runs (2 to 16 atoms): 18 to 34 s each on 8 vCPUs (AMD EPYC).", "RPBE single point of a molecule in our DFT code, with a search for lower electronic states, 4 runs (2 to 16 atoms): 9 to 20 s each on 8 vCPUs (AMD EPYC).", "HSE06-D3(BJ) single point of a molecule in our DFT code, with a search for lower electronic states, 3 runs (15 to 29 atoms): 13 to 19 s each on one H200.", "ωB97M-V single point of a molecule in our DFT code, with a search for lower electronic states, 4 runs (15 to 29 atoms): 18 to 29 s each on one H200.", "HSE06-D3(BJ) single point of a molecule in our DFT code, with a search for lower electronic states, 2 runs (2 to 4 atoms): 19 to 20 s each on 8 vCPUs (AMD EPYC).", "ωB97M-V single point of a molecule in our DFT code, with a search for lower electronic states, 2 runs (2 to 4 atoms): 63 to 66 s each on 8 vCPUs (AMD EPYC).", "HSE06-D3(BJ) single point in our DFT code, with a search for lower electronic states, 2 runs (192 atoms): 418 to 428 s each on 16 vCPUs (AMD EPYC).", "ωB97M-V single point in our DFT code, with a search for lower electronic states, 2 runs (192 atoms): 1,727 to 2,219 s each on 16 vCPUs (AMD EPYC).", "r²SCAN+rVV10 single point of a molecule in our DFT code, with a search for lower electronic states, 2 runs (17 to 29 atoms): 33 to 47 s each on 16 vCPUs (AMD EPYC).", "rev-vdW-DF2 single point of a molecule in our DFT code, with a search for lower electronic states, 2 runs (17 to 29 atoms): 25 to 32 s each on 16 vCPUs (AMD EPYC).", "RPBE single point of a molecule in our DFT code, with a search for lower electronic states, 2 runs (17 to 29 atoms): 17 s each on 16 vCPUs (AMD EPYC).", "HSE06-D3(BJ) single point of a molecule in our DFT code, with a search for lower electronic states (17 atoms): 13 s on one H100.", "r²SCAN+rVV10 single point of the bulk crystal in our DFT code, with a search for lower electronic states (8 atoms): 4 s on 16 vCPUs (AMD EPYC).", "rev-vdW-DF2 single point of the bulk crystal in our DFT code, with a search for lower electronic states (8 atoms): 4 s on 16 vCPUs (AMD EPYC).", "RPBE single point of the bulk crystal in our DFT code, with a search for lower electronic states (8 atoms): 3 s on 16 vCPUs (AMD EPYC).", "HSE06-D3(BJ) single point of the bulk crystal in our DFT code, with a search for lower electronic states (8 atoms): 42 s on 16 vCPUs (AMD EPYC).", "ωB97M-V single point of the bulk crystal in our DFT code, with a search for lower electronic states (8 atoms): 23 s on one H200."]}